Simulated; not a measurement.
{"material": "amorphous Sb₂₂Te₇₈", "nominal_atomic_percent": {"Sb": 22.0, "Te": 78.0}, "how_its_cells_were_made": "A learned potential (a NEP) cooled 6 melts of about 100 atoms (starting temperature 1200 K) at 0.7 to 6.3 K/ps, under 0.3 GPa, and another, PET-MAD, annealed them. VASP, in r²SCAN+rVV10 without spin, then relaxed each glass's atoms and volume at 0 K. The melts were cooled under a load, which was chosen to bring six trial glasses near their measured densities. So fast a quench leaves more disorder than a real glass has, and the composition may really crystallise or unmix.", "cells": 6, "density": {"method": "The volume that VASP's r²SCAN+rVV10 gave after the learned potential's quench.", "known_error": "It was about 4% under the measured density in 32 chalcogenide glasses and films.", "g_per_cm3": 5.9}, "thermal_conductivity": {"method": "Calculated by the harmonic theory of Allen and Feldman, in r²SCAN+rVV10 without spin, by our plane-wave PAW DFT code. That relaxed each cell's atoms again at its volume, to 0.003 eV/Å, and found its force constants by perturbation theory, at 300 eV and Γ. They were interpolated to 4×4×4 wavevectors. The long-ranged forces of the Born charges are left out in every cell, where the filled and empty levels at that k-point, which may be a defect's, lie within 0.5 eV, and the levels there are smeared by 0.05 eV. A mode's diffusivity sums its couplings to the others by the heat flux, and we gave that sum's delta function a Gaussian's standard deviation of 0.25 to 0.26 meV, which is four spacings of the lower half of the modes. The modes have Bose–Einstein statistics, and the structure is frozen at every temperature. Anharmonicity, the long free paths of sound waves, any electrons' heat and a film's interfaces are left out.", "known_error": "It usually reads low, and it failed its check on changes. For about 35 chalcogenide glasses and films at room temperature, it gave a median of about 0.75 of the measured value, and 0.6 to 1.15 for eight in ten. Most bulk selenides read about 0.7, as did Ge₂Sb₂Te₅, the best-measured film, while one laboratory's films and two Te-rich glasses mostly read high. It followed the changes among bulk Ge–Ga–Se glasses, but among like tellurides it did worse than assuming none. Other temperatures are unchecked, and many such glasses soften or crystallise below 600 K.", "numerical_tests": "In tests on about ten chalcogenide cells, another k-point moved the value at 300 K by up to 4%, and the recommended 500 eV by about 1% at most. Leaving out the Born charges' forces lowered it by 2 to 6%. VASP's force constants, with our own sum, gave 7% more in one cell. Twice the atoms moved GeSe₂'s by −1 ± 3%.", "cautions": ["Some of these results are doubtful; see the notes after them."], "at_300_k_w_per_m_k": 0.161, "its_standard_error_over_the_cells": 0.003, "by_cell_at_300_k_w_per_m_k": {"1": 0.161, "2": 0.164, "3": 0.167, "4": 0.167, "5": 0.148, "6": 0.157}, "thermal_diffusivity_at_300_k_mm2_per_s": 0.141, "by_temperature_w_per_m_k": {"100 K": 0.151, "150 K": 0.157, "200 K": 0.159, "250 K": 0.16, "300 K": 0.161, "400 K": 0.161, "500 K": 0.161, "600 K": 0.162}, "notes_on_the_results": {"cautions": ["In cells 1, 2, 3, 4 and 5, some interpolated modes away from Γ are imaginary, and are left out.", "In cell 2, halving or doubling the Gaussian changes the value at 300 K by 10%.", "In cell 2, halving or doubling the Gaussian changes the value at 100 K by 11%."]}}, "minimum_thermal_conductivity": {"method": "Cahill and Pohl's formula, for comparison, with the speeds of sound from Voigt's averages of VASP's r²SCAN+rVV10 elastic constants. For those a learned potential proposed how the ions follow a strain.", "known_error": "It reads high. For about 35 chalcogenides, the value at 300 K was a median 1.3 times the measured one, and 1.1 to 2.1 for eight in ten. Such cells' Young's moduli average about 14% under the measured ones, so the speeds are probably a little low.", "longitudinal_and_transverse_speeds_km_per_s": [2.23, 1.16], "at_300_k_w_per_m_k": 0.23, "at_high_temperature_w_per_m_k": 0.23}, "thermodynamics": {"method": "Our harmonic sums over the same r²SCAN+rVV10 modes of our DFT code, at constant volume.", "known_error": "They weren't checked against measurements. They leave out anharmonicity, expansion, the glass transition and the configurational entropy.", "heat_capacity_j_per_g_k": {"100 K": 0.17, "150 K": 0.184, "200 K": 0.189, "250 K": 0.192, "300 K": 0.194, "400 K": 0.195, "500 K": 0.196, "600 K": 0.196}, "vibrational_entropy_at_300_k_j_per_k_and_mole_of_atoms": 51.4, "zero_point_energy_mev_per_atom": 16.1}, "vibrations": {"method": "Our sums over the same harmonic r²SCAN+rVV10 modes and Allen–Feldman diffusivities of our DFT code, with the cells pooled. A participation ratio is 1 where all atoms share a mode's energy equally.", "known_error": "They weren't checked against measurements. In four cells of various glasses, VASP's wavenumbers agreed within about 5 cm⁻¹ (root mean square). So small a cell describes the lowest band poorly, and overstates a localised mode's participation ratio.", "columns": ["per cent of the modes", "their mean diffusivity in mm²/s", "per cent of the conductivity at 300 K", "their mean participation ratio at Γ"], "by_wavenumber_per_cm": {"0 to 20": [4.0, 0.49, 14.3, 0.4], "20 to 40": [13.6, 0.27, 26.5, 0.51], "40 to 60": [17.5, 0.19, 24.0, 0.51], "60 to 80": [16.3, 0.136, 15.8, 0.45], "80 to 100": [12.1, 0.089, 7.7, 0.31], "100 to 120": [8.3, 0.059, 3.5, 0.2], "120 to 140": [9.3, 0.057, 3.7, 0.25], "140 to 160": [11.5, 0.044, 3.5, 0.24], "160 to 180": [7.3, 0.019, 0.9, 0.13], "180 to 200": [0.1, 0.0, 0.0, 0.02]}}, "notes_on_the_results": {"remarks": ["3 of the 6 melts showed Bragg peaks at first, and ended amorphous only when cooled again, faster."]}, "run_times": ["r²SCAN+rVV10 relaxation, perturbation theory and Allen–Feldman sums in our DFT code, 6 runs (100 atoms): 3,253 to 3,973 s each on 16 vCPUs (AMD EPYC)."]}